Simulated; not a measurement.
{"title": "HCl breaking the Si–N back bond (to *N) of (*N)₂(*NH)SiF, on β-Si₃N₄(0001) with 6.0 OH and 6.0 NH per nm²", "sort": "cleavage of a back bond", "process": "chemical etching, by neutral molecules or atoms in a vacuum, with no ions, light or solvent", "equation": "(*N)₂(*NH)SiF + HCl(g) → (*N)(*NH)SiClF + *NH", "notation": "A star marks an atom that is bound to the rest of the solid, a dot a dangling bond, and (g) one molecule or atom in the gas.", "surface": "β-Si₃N₄(0001) with 6.0 OH and 6.0 NH per nm². On the reacting Si atom, F took the place of OH.", "molecules": ["HCl, hydrogen chloride"], "series": [{"series": "A molecule breaks one of a surface atom's bonds (the proton's relay: none; the surface: β-Si₃N₄(0001) with 6.0 OH and 6.0 NH per nm²; the site: 1; the bond: to *N (a back bond); the atom's end groups: F; the atom's bonds to the solid: 3)", "what_changes": "the etchant", "here": "HCl"}, {"series": "A molecule breaks one of a surface atom's bonds (the etchant: HCl; the proton's relay: none; the surface: β-Si₃N₄(0001) with 6.0 OH and 6.0 NH per nm²; the site: 1; the atom's end groups: F; the atom's bonds to the solid: 3; the kind of bond: one to the solid)", "what_changes": "the bond", "here": "to *N (a back bond)"}, {"series": "A molecule breaks one of a surface atom's bonds (the etchant: HCl; the proton's relay: none; the surface: β-Si₃N₄(0001) with 6.0 OH and 6.0 NH per nm²; the site: 1; the bond: to *N (a back bond); the atom's bonds to the solid: 3)", "what_changes": "the atom's end groups", "here": "F"}, {"series": "A molecule breaks one of a surface atom's bonds (the etchant: HCl; the proton's relay: none; the atom's end groups: F; the atom's bonds to the solid: 3; the kind of bond: one to the solid)", "what_changes": "the surface and its site, and where an atom has unlike bonds the one that breaks", "here": "β-Si₃N₄(0001) with 6.0 OH and 6.0 NH per nm²; site 1; (*N)₂(*NH)SiF; bond to *N (a back bond)"}, {"series": "A molecule breaks one of a surface atom's bonds (the etchant: HCl; the proton's relay: none; the surface: β-Si₃N₄(0001) with 6.0 OH and 6.0 NH per nm²; the site: 1; the atom's end groups at first: F; the kind of bond: one to the solid; the earlier steps' gas: HF)", "what_changes": "the number of earlier steps on that atom, and where an atom has unlike bonds the one that breaks", "here": "0, (*N)₂(*NH)SiF, bond to *N (a back bond)"}], "method": {"slab": "The slab was cut from the bulk crystal, with five atomic planes. Its lowest layers are held at the bulk's places, and their cut bonds are capped with H. Its top was annealed with the learned potential PET-MAD-S 1.6, and r²SCAN+rVV10 then chose among several forms. For this record DFT relaxed all but the 60 held atoms of the slab's 149 (Si₄₅N₆₀H₃₅O₈F), in a periodic cell of 13.16 by 13.16 Å at 120° (1.50 nm²) that is 25 Å high. The cell's sides and the held atoms' places were set beforehand, with our DFT code, another plane-wave PAW code.", "dft": "Plane-wave PAW DFT in VASP 6.6.1, with a cutoff of 500 eV, the Γ point alone, Gaussian smearing of 0.01 eV and a dipole correction. Each gas is one molecule in a box, at the same cutoff. The PAW datasets are VASP's Cl_h, F_GW_new, H_GW, N_GW_new, O_GW_new and Si, whose projectors are applied in real space on slabs. Structures were converged on r²SCAN+rVV10's own forces, to 0.03 eV/Å unless a doubt says otherwise, by our optimiser, in which a learned potential only chooses the next point. A few later relaxations took BFGS steps instead. Each energy is then a single point from a fresh start, with its total moment held at a whole number. Where a closed shell on a slab had orbitals that polarise easily, or a narrow gap, a start with opposed moments was tried too, and a triplet if that won, if the gap was narrow or, in r²SCAN+rVV10, if one atom had filled and empty levels close together. A molecule with a small gap was tried at other total moments. Other methods began from r²SCAN+rVV10's moments, and on a slab kept an open shell's total. The lowest state is given, and that search can miss a lower one. The values in HSE06-D3(BJ), rev-vdW-DF2 and RPBE are such single points on r²SCAN+rVV10's structures, and not those methods' own minima or saddles. RPBE has no dispersion term, so can put a state that dispersion binds, as it does a large adsorbed molecule, far too high. Short launches in RPBE start each run, seed its spins, and print the charges of r²SCAN+rVV10's orbitals, which they then hold still. Their energies and forces, of which VASP can warn, aren't used. HSE06's exact exchange is on VASP's coarser grid (PRECFOCK = Fast), which by an estimate puts about 1% of such cases off by 0.02 to 0.05 eV, or over 10% of a small value.", "search": "Paths were searched with the potential PET-MAD (PET-MAD-S 1.6, learned from r²SCAN without spin), with D3(BJ) added. From 2 choices of reacting atoms it relaxed 152 poses with the bonds half made, tried to climb from 3 of them to saddles, and drove the bonds from 16 other starts, and found 12 paths, repeats included. 3 of the lowest paths were then tried in DFT. The record gives one that runs downhill from the gas if there is one, and otherwise the lowest, preferring those without side reactions. Each saddle has a negative curvature in DFT, and was followed down on both sides. A lower path, or another reaction altogether, may exist. Any barrier between the gas and the path's start wasn't searched for in DFT. Beside those counts, a second search from 22 new starts, with another learned potential, offered DFT one further path. The lowest product was also sought by a second search, from new starts. Adsorbed forms were then sought again, by 115 relaxations on PET-MAD, this time also keeping those in which a proton passes to a base. DFT relaxed 2 of the new forms. DFT also relaxed an adsorbed form that an earlier search had met on this surface, for this step or another. That gave the adsorbed complex, in which the gas lies 5.2 Å from the nearest of the surface's reacting atoms.", "clusters": "A value “on a cluster” is the slab's in HSE06-D3(BJ), plus the named method's less HSE06-D3(BJ)'s on H16ClFN4Si5, which is cut from each structure around the reacting atoms, with H on its 13 cut bonds. A gas is its own cluster. Those runs are PySCF's, all-electron and scalar-relativistic (X2C), with density fitting and no counterpoise correction. The functionals are in x2c-TZVPPall with added diffuse functions, and the VV10 and rVV10 terms are evaluated on densities that were converged without them. CCSD(T) is on restricted Hartree–Fock orbitals in x2c-TZVPPall, with a frozen core, and without the empty natural orbitals that MP2 and HSE06 hardly fill. MP2 adds those orbitals and the step to x2c-QZVPPall with diffuse functions, without extrapolating. Whatever the cluster leaves out, such as most of a molecule's binding by dispersion, stays the hybrid's. As a test of the cut, the change from r²SCAN+rVV10 to HSE06-D3(BJ) in the barrier differs by 0.01 eV between cluster and slab, or 1% of that value. In six steps of deposition, ωB97M-V's values on a cluster lay a mean 0.07 eV (6%) from its values on the whole slab in our DFT code, mostly binding more, and 0.19 eV (25%) for one adsorption.", "zero_point_terms": "They are harmonic, from the vibrations of 10 atoms at and around the reacting bonds, with all the others held. DFT's are from central differences of 0.03 Å, which soften the turning of an X–H, so that a free H₂'s or HF's reads up to about 200i cm⁻¹. "}, "known_errors": ["Where 17 saddles from the same search were set against experiments, mostly for small molecules on silicon and metals, r²SCAN+rVV10's energy from the gas was off by 0.38 eV on average (70% of their mean size), and too low in 16. Against seven measured activation energies of eliminations from silanes, halodisilanes and germanes in the gas, r²SCAN+rVV10 with zero-point terms was off by 0.18 eV on average (8%), and missed our mark on the changes between like reactions (0.28 eV off, or about 100% of their mean size). On those molecules ωB97M-V (7%) and CCSD(T) (5%) met our marks. The highest step of one atom's removal didn't predict the measured activation energies of eight whole etches of Si and SiO₂, and missed our mark. Three of those, all by halogens or their atoms, had a stage for which no path to a stable product was found, and the other five were off by 0.8 eV on average (about 80%). These checks, and any counts of repeated searches, are from calculations in our DFT code, another code. The quickest 26 of 28 steps that were searched afresh in both codes had the same sort of outcome, though in one a search found only a part of the path. Their r²SCAN+rVV10 barriers and other energies differed by a mean 0.018 eV (under 2%), and by at most 0.05 eV but for two reaction energies (0.13 and 0.28 eV), whose searches probably found different products. The other 2 weren't compared.", "In a random 44 steps with a whole barrier, a harder search from another seed moved that by a mean 0.04 eV (3%), and lowered no highest saddle by over 0.05 eV, but in two it found only a barrier 0.3 or 0.5 eV (5 or 48%) higher. Of eight with a partial or stray path, it lowered one by 1.05 eV (75% of those barriers' mean). Of 11 with no barrier, it gave a saddle in one. ", "Energies are electronic ones, extrapolated to no smearing, with no zero-point, thermal or entropy terms and no spin–orbit coupling. They hold for this slab and coverage, and the slab's size wasn't varied for this case.", "A lower adsorbed form may still lie nearby. "], "reacting_bonds": {"mechanism_searched": "The reacting Si atom gains Cl, and the N atom from which it parts gains H.", "site_and_mechanism": "directly", "bonds_to_form": ["Si85–Cl150", "N94–H151"], "bonds_to_break": ["Cl150–H151", "Si85–N94"]}, "outcome": "Three saddles were found on the path.", "values": [{"quantity": "barrier", "definition": "The energy of saddle 3 less that of the adsorbed complex. It's the path's largest rise from a minimum to a later saddle. The path itself starts 0.20 eV above the latter, and no barrier between those two was calculated.", "eV": {"r²SCAN+rVV10": 1.61, "CCSD(T) on a cluster": 1.79, "HSE06-D3(BJ)": 1.64, "rev-vdW-DF2": 1.61, "RPBE": 2.0, "ωB97M-V on a cluster": 1.62}, "agreement": "The slab's 3 methods with dispersion span 0.03 eV, or 2% of r²SCAN+rVV10's value.", "zero_point_term_to_add_eV": {"r²SCAN+rVV10": 0.06}}, {"quantity": "saddle's energy from the gas", "definition": "The energy of saddle 3 less that of the reactants apart. It's negative where the saddle lies below the gas's level.", "eV": {"r²SCAN+rVV10": 1.23, "CCSD(T) on a cluster": 1.44, "HSE06-D3(BJ)": 1.28, "rev-vdW-DF2": 1.27, "RPBE": 1.96, "ωB97M-V on a cluster": 1.27}, "agreement": "The slab's 3 methods with dispersion agree on the sign, and span 0.05 eV, or 4% of r²SCAN+rVV10's value. RPBE, without dispersion, has the same sign as r²SCAN+rVV10.", "zero_point_term_to_add_eV": {"r²SCAN+rVV10": 0.12}}, {"quantity": "reverse barrier", "definition": "The energy of saddle 1 less that of intermediate 1. It's the largest such rise on the way back from the path's end. Each method takes its own largest such value, among the sound states that it calculated, so in rev-vdW-DF2 and RPBE it's from the path's end to saddle 3.", "eV": {"r²SCAN+rVV10": 0.16, "CCSD(T) on a cluster": 0.17, "HSE06-D3(BJ)": 0.17, "rev-vdW-DF2": 0.17, "RPBE": 0.25, "ωB97M-V on a cluster": 0.18}, "agreement": "The slab's 3 methods with dispersion span 0.01 eV, or 6% of r²SCAN+rVV10's value.", "zero_point_term_to_add_eV": {"r²SCAN+rVV10": -0.05}}, {"quantity": "adsorption energy", "definition": "The energy of the adsorbed complex less that of the reactants apart. It's negative where the gas binds, before it reacts. Only places near the reacting sites were searched.", "eV": {"r²SCAN+rVV10": -0.38, "CCSD(T) on a cluster": -0.35, "HSE06-D3(BJ)": -0.36, "rev-vdW-DF2": -0.34, "RPBE": -0.03, "ωB97M-V on a cluster": -0.35}, "agreement": "The slab's 3 methods with dispersion agree on the sign, and span 0.04 eV, or 11% of r²SCAN+rVV10's value.", "zero_point_term_to_add_eV": {"r²SCAN+rVV10": 0.06}}, {"quantity": "reaction energy", "definition": "The energy of the path's end less that of the reactants apart. It's negative where the step releases energy. The product is the minimum in which this path ends, and may not be the lowest.", "eV": {"r²SCAN+rVV10": 1.1, "CCSD(T) on a cluster": 1.33, "HSE06-D3(BJ)": 1.16, "rev-vdW-DF2": 1.09, "RPBE": 1.71, "ωB97M-V on a cluster": 1.2}, "agreement": "The slab's 3 methods with dispersion agree on the sign, and span 0.07 eV, or 6% of r²SCAN+rVV10's value. RPBE, without dispersion, has the same sign as r²SCAN+rVV10.", "zero_point_term_to_add_eV": {"r²SCAN+rVV10": 0.13}}, {"quantity": "reaction energy to the lowest product found", "definition": "The same equation's energy, to the lowest product found, which was built from another halogen's product of this step, and relaxed by DFT. No path to that product was calculated. This case's series take this value. Its route or site: directly. In it N79 is bonded to H151, Si43 and Si67; Si85 is bonded to F149, N94, N99 and Cl150; Cl150 is bonded to Si85; H151 is bonded to N79.", "eV": {"r²SCAN+rVV10": 0.32, "HSE06-D3(BJ)": 0.37, "rev-vdW-DF2": 0.38, "RPBE": 0.72}, "agreement": "The slab's 3 methods with dispersion agree on the sign, and span 0.06 eV, or 19% of r²SCAN+rVV10's value. RPBE, without dispersion, has the same sign as r²SCAN+rVV10."}], "rate_constants": {"about": "log₁₀ of rates in s⁻¹ over one saddle at one site, by harmonic transition-state theory. Each takes its method's energies, and r²SCAN+rVV10's quantum vibrations of the atoms that the zero-point terms cover, with those under 50 cm⁻¹ raised to that. The spread is that of the methods with dispersion. It isn't the whole error, since tunnelling, other paths, anharmonic motion and the other atoms' entropy are left out. None is given where a barrier is too low for the theory, or from a molecule that the method binds by under 3kT. They haven't been checked against measurements, and aren't rates of growth or etching.", "tables": [{"of": "Backwards from intermediate 1 over saddle 1.", "rates": [{"celsius": 25, "log10_per_second": {"r²SCAN+rVV10": 10.4, "CCSD(T) on a cluster": 10.2, "HSE06-D3(BJ)": 10.3, "rev-vdW-DF2": 10.7, "RPBE": 9.3, "ωB97M-V on a cluster": 10.1}, "spread_in_decades": 0.6}, {"celsius": 250, "log10_per_second": {"r²SCAN+rVV10": 11.2, "CCSD(T) on a cluster": 11.1, "HSE06-D3(BJ)": 11.2, "rev-vdW-DF2": 11.4, "RPBE": 10.6, "ωB97M-V on a cluster": 11.1}, "spread_in_decades": 0.3}, {"celsius": 600, "log10_per_second": {"r²SCAN+rVV10": 11.7, "CCSD(T) on a cluster": 11.7, "HSE06-D3(BJ)": 11.7, "rev-vdW-DF2": 11.8, "RPBE": 11.3, "ωB97M-V on a cluster": 11.6}, "spread_in_decades": 0.2}]}]}, "states": {"about": "All of these are r²SCAN+rVV10's, unless a key names another method. An atom's number is its place in the cell, and a bonded neighbour is any atom within about 1.3 times the sum of the covalent radii, which at a saddle can be a mere contact. Energies count from the surface before the step, with any arriving gas far away. An imaginary wavenumber is from DFT's curvature along a direction that the optimiser's model gave, so its size is roughly a lower limit. Stiff vibrations are the harmonic ones above 1300 cm⁻¹, of the atoms around the reacting bonds alone. A slab's gap and edges are those of the whole thin slab at its k-points, surface states and underside included, so they aren't the material's own. Where a molecule has no bound empty level, its LUMO is a state of its box. The dipole is the whole cell's, and is positive where its positive end is on top. Bader's charges are from VASP's smooth valence density, in basins that critic2 found, and in tests lay up to 0.23 e from those of our DFT code (about 6% of Si's, and 10% of H's). ", "in_order": [{"state": "the surface before the step", "is": "a minimum", "lengths_Å": {"Si85–N94": 1.71}, "stiff_vibrations_per_cm": [3399], "bonded_neighbours_Å": {"Si85": "F149 1.60, N99 1.71, N94 1.71, N79 1.72", "N94": "Si85 1.71, Si88 1.72, Si91 1.72"}, "bader_charges_e": {"Si85": 3.15, "N94": -2.31}, "gap_eV": {"r²SCAN+rVV10": 4.62, "HSE06-D3(BJ)": 4.99}, "band_edges_from_the_vacuum_eV": {"r²SCAN+rVV10": {"highest_filled": -6.56, "lowest_empty": -1.94}, "HSE06-D3(BJ)": {"highest_filled": -7.22, "lowest_empty": -2.22}}, "dipole_e_Å": -1.18}, {"state": "the arriving gas", "is": "a molecule of HCl", "lengths_Å": {"Cl150–H151": 1.28}, "stiff_vibrations_per_cm": [2979], "bonded_neighbours_Å": {"Cl150": "H151 1.28", "H151": "Cl150 1.28"}, "bader_charges_e": {"Cl150": -0.3, "H151": 0.3}, "homo_lumo_gap_eV": {"r²SCAN+rVV10": 7.79, "HSE06-D3(BJ)": 8.3}}, {"state": "the adsorbed complex", "is": "a minimum off the path, the lowest that was found with the gas whole, which may lie at another site", "energy_eV": -0.38, "lengths_Å": {"Cl150–H151": 1.32, "H151–O138": 1.69, "Cl150–H135": 2.36}, "stiff_vibrations_per_cm": [2332, 3362], "bonded_neighbours_Å": {"H135": "O133 0.97", "O138": "H141 0.98, Si89 1.66", "Cl150": "H151 1.32", "H151": "Cl150 1.32"}, "bader_charges_e": {"H135": 0.67, "O138": -1.48, "Cl150": -0.42, "H151": 0.4, "sum over the atoms from the gas": -0.02}, "gap_eV": {"r²SCAN+rVV10": 4.63, "HSE06-D3(BJ)": 5.02}, "dipole_e_Å": -1.13}, {"state": "the path's start", "is": "a minimum", "energy_eV": -0.19, "lengths_Å": {"Si85–Cl150": 4.16, "N94–H151": 2.49, "Cl150–H151": 1.28, "Si85–N94": 1.72}}, {"state": "saddle 1", "is": "a saddle", "energy_eV": 0.86, "lengths_Å": {"Si85–Cl150": 2.96, "N94–H151": 1.11, "Cl150–H151": 1.99, "Si85–N94": 1.82}, "angles_deg": {"H151–Cl150–Si85": 46, "N94–Si85–Cl150": 73, "Cl150–H151–N94": 146, "Si85–N94–H151": 90}, "stiff_vibrations_per_cm": [2172, 3331], "bonded_neighbours_Å": {"Si85": "F149 1.59, N99 1.68, N79 1.72, N94 1.82", "N94": "H151 1.11, Si88 1.82, Si85 1.82, Si91 1.83", "Cl150": "none", "H151": "N94 1.11"}, "bader_charges_e": {"Si85": 3.13, "N94": -2.14, "Cl150": -0.74, "H151": 0.52, "sum over the atoms from the gas": -0.22}, "gap_eV": {"r²SCAN+rVV10": 3.83, "HSE06-D3(BJ)": 4.18}, "dipole_e_Å": -1.8}, {"state": "intermediate 1", "is": "a minimum", "energy_eV": 0.7, "lengths_Å": {"Si85–Cl150": 3.44, "N94–H151": 1.04, "Cl150–H151": 3.2, "Si85–N94": 1.84}, "stiff_vibrations_per_cm": [2910, 3243], "bonded_neighbours_Å": {"Si85": "F149 1.59, N99 1.66, N79 1.70, N94 1.84", "N94": "H151 1.04, Si88 1.83, Si91 1.84, Si85 1.84", "Cl150": "none", "H151": "N94 1.04"}, "bader_charges_e": {"Si85": 3.14, "N94": -2.06, "Cl150": -0.76, "H151": 0.52, "sum over the atoms from the gas": -0.24}, "gap_eV": {"r²SCAN+rVV10": 3.8, "HSE06-D3(BJ)": 4.12}, "dipole_e_Å": -1.78}, {"state": "saddle 2", "is": "a saddle", "energy_eV": 0.81, "lengths_Å": {"Si85–Cl150": 2.75, "N94–H151": 1.04, "Cl150–H151": 2.69, "Si85–N94": 1.86}, "angles_deg": {"H151–Cl150–Si85": 49, "N94–Si85–Cl150": 90, "Cl150–H151–N94": 119, "Si85–N94–H151": 98}, "stiff_vibrations_per_cm": [3207, 3395], "bonded_neighbours_Å": {"Si85": "F149 1.61, N99 1.68, N79 1.75, N94 1.86", "N94": "H151 1.04, Si88 1.83, Si91 1.84, Si85 1.86", "Cl150": "none", "H151": "N94 1.04"}, "bader_charges_e": {"Si85": 3.11, "N94": -2.07, "Cl150": -0.75, "H151": 0.52, "sum over the atoms from the gas": -0.23}, "gap_eV": {"r²SCAN+rVV10": 4.36, "HSE06-D3(BJ)": 4.71}, "dipole_e_Å": -1.6}, {"state": "intermediate 2", "is": "a minimum", "energy_eV": 0.76, "lengths_Å": {"Si85–Cl150": 2.35, "N94–H151": 1.04, "Cl150–H151": 2.68, "Si85–N94": 1.89}}, {"state": "saddle 3", "is": "a saddle", "energy_eV": 1.23, "lengths_Å": {"Si85–Cl150": 2.22, "N94–H151": 1.02, "Cl150–H151": 3.82, "Si85–N94": 2.74}, "angles_deg": {"H151–Cl150–Si85": 44, "N94–Si85–Cl150": 123, "Cl150–H151–N94": 116, "Si85–N94–H151": 76}, "stiff_vibrations_per_cm": [3471, 3509], "bonded_neighbours_Å": {"Si85": "F149 1.62, N99 1.69, N79 1.73, Cl150 2.22", "N94": "H151 1.02, Si91 1.72, Si88 1.72", "Cl150": "Si85 2.22", "H151": "N94 1.02"}, "bader_charges_e": {"Si85": 3.05, "N94": -1.98, "Cl150": -0.73, "H151": 0.46, "sum over the atoms from the gas": -0.27}, "gap_eV": {"r²SCAN+rVV10": 4.51, "HSE06-D3(BJ)": 5.02}, "dipole_e_Å": -1.1}, {"state": "the path's end", "is": "a minimum", "energy_eV": 1.1, "lengths_Å": {"Si85–Cl150": 2.37, "N94–H151": 1.01, "Cl150–H151": 3.71, "Si85–N94": 3.16}, "stiff_vibrations_per_cm": [3502, 3580], "bonded_neighbours_Å": {"Si85": "F149 1.62, N99 1.72, N79 1.76, N103 2.05, Cl150 2.37", "N94": "H151 1.01, Si91 1.69, Si88 1.70", "Cl150": "Si85 2.37", "H151": "N94 1.01"}, "bader_charges_e": {"Si85": 3.04, "N94": -2.01, "Cl150": -0.72, "H151": 0.48, "sum over the atoms from the gas": -0.23}, "gap_eV": {"r²SCAN+rVV10": 4.4, "HSE06-D3(BJ)": 5.01}, "dipole_e_Å": -1.22, "other_bonds_since_the_reactants": "Si85–N103 formed"}]}, "structures": {"about": "Positions in Å of the reacting groups and the atoms that hold them, with the vacuum along +z. The minima and saddles are r²SCAN+rVV10's. The slab is periodic in its plane, so two bonded atoms may be printed a cell apart.", "the path's start": "N79 1.97 1.39 11.54; Si85 1.54 2.23 12.97; Si88 3.89 4.03 13.01; Si91 1.14 5.17 13.01; N94 2.19 3.81 13.16; N99 -0.16 2.41 12.97; N103 2.13 -1.05 12.94; F149 2.05 1.39 14.23; Cl150 2.22 3.49 16.88; H151 2.21 3.88 15.65", "saddle 1": "N79 1.99 1.40 11.53; Si85 1.52 2.13 13.02; Si88 3.94 4.04 13.04; Si91 1.10 5.24 13.02; N94 2.17 3.80 13.37; N99 -0.14 2.35 12.93; N103 2.14 -1.08 12.92; F149 2.33 1.25 14.07; Cl150 0.75 2.80 15.79; H151 1.94 3.67 14.45", "saddle 2": "N79 1.97 1.40 11.57; Si85 1.49 2.09 13.10; Si88 3.97 4.03 13.02; Si91 1.09 5.21 13.02; N94 2.19 3.78 13.38; N99 -0.14 2.42 12.87; N103 2.13 -1.08 12.93; F149 2.48 1.26 14.07; Cl150 0.39 2.14 15.63; H151 2.14 3.79 14.42", "saddle 3": "N79 1.83 1.23 11.58; Si85 1.21 1.44 13.18; Si88 3.96 4.07 13.03; Si91 1.14 5.23 13.04; N94 2.26 3.96 13.35; N99 -0.13 2.44 12.92; N103 2.15 -1.06 12.96; F149 2.49 1.53 14.16; Cl150 0.32 0.39 14.92; H151 2.15 3.69 14.32", "the path's end": "N79 1.87 1.22 11.53; Si85 1.19 1.05 13.15; Si88 3.96 4.07 13.05; Si91 1.15 5.23 13.06; N94 2.28 4.01 13.34; N99 -0.10 2.17 12.94; N103 1.96 -0.84 12.99; F149 2.40 1.47 14.15; Cl150 0.26 0.30 15.19; H151 2.02 3.37 14.07"}, "notes_on_the_results": {"doubts": ["The crystal's own narrow channels run straight through the slab, to its held back. Its lowest empty level lies at its back."]}, "run_times": ["search for the lowest product with the learned potential PET-MAD and D3(BJ) (151 atoms): 904 s on 16 vCPUs (AMD EPYC).", "search for the step's paths with the learned potential PET-MAD and D3(BJ) (151 atoms): 4,298 s on 16 vCPUs (AMD EPYC).", "starts for a second search with the learned potential PET-MAD and D3(BJ) (151 atoms): 342 s on 8 vCPUs (AMD EPYC).", "searches for saddles and their ends with a learned potential, and not DFT (151 atoms): 65 s on one shared H100.", "single points on a second search's paths with the learned potential PET-MAD and D3(BJ) (151 atoms): 100 s on 4 vCPUs (AMD EPYC).", "first guesses at the step's saddles with the learned potential PET-MAD and D3(BJ) (151 atoms): 461 s on 16 vCPUs (AMD EPYC).", "relaxations with a learned potential, and not DFT (151 atoms): 45 s on one shared H100.", "checks of the proposed structures with the learned potential PET-MAD and D3(BJ) (151 atoms): 24 s on 8 vCPUs (Intel Xeon).", "search for adsorbed complexes with the learned potential PET-MAD and D3(BJ) (151 atoms): 854 s on 16 vCPUs (AMD EPYC).", "single points of a molecule or a capped cluster in HSE06-D3(BJ), ωB97M-V, r²SCAN+rVV10, in a triple-zeta basis, in PySCF, 2 runs (2 to 25 atoms): 6 to 271 s each on 8 vCPUs (AMD EPYC, Intel Xeon).", "CCSD(T) of a molecule or a capped cluster in a triple-zeta basis, with MP2 in a quadruple-zeta one, in PySCF (25 atoms): 1,890 s on 16 vCPUs (AMD EPYC).", "CCSD(T) of a molecule or a capped cluster in a triple-zeta basis, with MP2 in a quadruple-zeta one, in PySCF (2 atoms): 8 s on 8 vCPUs (AMD EPYC).", "single points of a molecule or a capped cluster in HSE06-D3(BJ), ωB97M-V, r²SCAN+rVV10, in a triple-zeta basis, in PySCF, 6 runs (27 atoms): 186 to 264 s each on 16 vCPUs (AMD EPYC, Intel Xeon).", "CCSD(T) of a molecule or a capped cluster in a triple-zeta basis, with MP2 in a quadruple-zeta one, in PySCF, in which at least one calculation stopped for want of memory, 6 runs (27 atoms): 86 to 163 s each on 16 vCPUs (AMD EPYC, Intel Xeon).", "CCSD(T) of a molecule or a capped cluster in a triple-zeta basis, with MP2 in a quadruple-zeta one, in PySCF, 6 runs (27 atoms): 1,774 to 2,624 s each on 32 vCPUs (AMD EPYC, Intel Xeon)."]}